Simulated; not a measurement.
{"formula": "Ti4O7", "space_group": "P-1", "property": "relaxed structure and ground state", "method": {"name": "vdW-DF-cx", "program": "VASP 6.6.1", "in_general": "The crystal is relaxed with density functional theory in VASP, a plane-wave PAW code, using vdW-DF-cx, a nonlocal van der Waals functional, with spin. DFT starts from a learned potential's guess (PET-MAD or PET-OMat) where that lies near the starting structure, and from the starting structure too where the guess goes far. A few collinear magnetic orders are tried wherever a moment survives, and the relaxation keeps the starting symmetry unless such an order lowers it. All this is at 0 K, for perfectly ordered crystals, without zero-point energy, spin–orbit coupling or a Hubbard U. VASP gives the energies, forces and stresses, and our own optimiser moves the atoms and the cell, with the stress corrected for the finite cutoff.", "caveats": ["The ground state's runs didn't search the filling of the open d or f shell, so a state of lower energy, perhaps with a gap, may have been missed."]}, "values": {"volume_Å3_per_atom": 10.44, "density_g_per_cm3": 4.39, "formation_energy_eV_per_atom": -3.128, "band_gap_eV": 0.0, "magnetic_order": "ferromagnetic", "net_spin_moment_μB_per_formula_unit": 0.75, "largest_atomic_spin_moment_μB": 0.23}, "structure": {"cell": {"a": 5.565, "b": 6.871, "c": 7.107, "alpha": 64.18, "beta": 71.29, "gamma": 75.31}, "sites": [["Ti", "2i", 0.1832, 0.0954, 0.2647], ["Ti", "2i", 0.1863, 0.0973, 0.7611], ["Ti", "2i", 0.2849, 0.6239, 0.5927], ["Ti", "2i", 0.2841, 0.6333, 0.0832], ["O", "2i", 0.0255, 0.1748, 0.5186], ["O", "2i", 0.0861, 0.3858, 0.7683], ["O", "2i", 0.1734, 0.779, 0.7979], ["O", "2i", 0.2068, 0.9469, 0.0673], ["O", "2i", 0.3535, 0.3367, 0.086], ["O", "2i", 0.3871, 0.5334, 0.3483], ["O", "2i", 0.4647, 0.8956, 0.3736]], "relaxed_in": "vdW-DF-cx", "starting_structure": "a measured one from the Crystallography Open Database", "before_relaxation": {"space_group": "P-1", "cell": {"a": 5.594, "b": 6.913, "c": 7.13, "alpha": 64.09, "beta": 70.98, "gamma": 75.32}, "sites": [["Ti", "2i", 0.1813, 0.0987, 0.2582], ["Ti", "2i", 0.1875, 0.1005, 0.7573], ["Ti", "2i", 0.2826, 0.6281, 0.5915], ["Ti", "2i", 0.2828, 0.6319, 0.0892], ["O", "2i", 0.0271, 0.1692, 0.5218], ["O", "2i", 0.0862, 0.3862, 0.7631], ["O", "2i", 0.1762, 0.7792, 0.8001], ["O", "2i", 0.2091, 0.9468, 0.0622], ["O", "2i", 0.3536, 0.3404, 0.083], ["O", "2i", 0.3915, 0.5318, 0.3456], ["O", "2i", 0.4602, 0.8956, 0.373]]}}, "measured": ["Measured at an unlisted temperature: a = 5.594 Å, b = 6.913 Å, c = 7.130 Å, α = 64.09°, β = 70.98° and γ = 75.32° (Hodeau and Marezio, Journal of Solid State Chemistry, 1979; COD 1008049). The relaxed volume is 1.2% smaller. In the measured cell, the relaxed fractional coordinates put every atom within 0.05 Å of its measured place."], "notes_on_the_results": {"notes": ["Relaxed Ti₄O₇: space group P-1, 22 atoms in the primitive cell, 10.44 Å³ per atom, 4.39 g/cm³", "Neighbours: Ti1, Ti2, Ti3 and Ti4 have 6 O at 1.86 to 2.16 Å [TiO₆ octahedron, uneven bonds, angles 77 to 104°]. O1, O3 and O4 have 4 Ti at 1.98 to 2.16 Å. O2, O5, O6 and O7 have 3 Ti at 1.86 to 2.08 Å. The shortest Ti–Ti distance is 2.80 Å.", "Formation energy: −3.128 eV per atom, from ω-Ti (space group P6/mmm; vdW-DF-cx puts this form 14 meV per atom lower than hcp Ti) and O₂ molecules.", "Magnetism: undecided, since the lowest states are too close to rank with confidence. One has no moments, and the results here are for another, which is ferromagnetic, with a net moment of 0.75 μB per formula unit (μ₀M = 0.076 T). The moments within atomic spheres, whose radii are about 0.4 of each atom's shortest bond and so grow with it, are Ti1 0.06, Ti2 0.06, Ti3 0.17, Ti4 0.23 μB.", "This is the lowest state found from nine collinear starts. On the structure relaxed from parallel spins, rougher runs with fewer k-points give the states these energies in meV per magnetic atom: parallel, 0; parallel (0.2 μB on only half of the Ti), +4.6; no moments, +6.8. With each relaxed and with the full k-points, the best other state lies 2.5 meV per magnetic atom higher. The atoms that count as magnetic here are half of the Ti.", "Band gap (vdW-DF-cx): none, so it is a metal. The density of states at the Fermi level, averaged over about 0.1 eV, is 0.47 per eV per atom. Its spin polarisation is 31%, in favour of the majority spin."]}, "run_times": {"this_calculation": ["The learned potential PET-MAD, first guess at the structure, which DFT may not use (22 atoms): 12 s on 4 vCPUs (AMD EPYC).", "VASP, vdW-DF-cx single point, 12 runs: from 1.8 min (22 atoms, 24 k-points, spin-polarised, light settings) to 25 min (22 atoms, 64 k-points, spin-polarised, light settings) on 32 vCPUs, summing to 1.7 h.", "The learned potential PET-OMat, finite-difference Hessian to precondition DFT's relaxation, 2 runs (22 atoms): 12 to 14 s each on 4 vCPUs (AMD EPYC).", "VASP, vdW-DF-cx relaxation, 2 runs (22 atoms, 100 k-points, 5 steps): 17 min (spin-polarised) and 28 min on 32 vCPUs.", "VASP, vdW-DF-cx single point with band energies (22 atoms, 210 k-points, bands at 294 k-points, spin-polarised): 33 min on 32 vCPUs (AMD EPYC).", "Together these used 97 vCPU-hours."]}}